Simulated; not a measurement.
{"material": "amorphous SiO₂/largely crystalline HfO₂ with an oxide layer of 50% Dy and 50% Pa", "family": "dipole layers between amorphous silica and largely crystalline hafnia", "design": {"dopant": "Dy", "codopant": "Pa", "share": 50}, "added_cations_1e14_per_cm2": {"Dy": 3.63, "Pa": 3.63}, "method": "Learned potentials made this structure. NEP89 quenched the two films, and PET-MAD relaxed them, and then, with every mass set to 25 u, melted the middle of the stack at 5000 K, held it at 3200 K for 4.5 ps, cooled it to 1400 K in 9 ps and then to 100 K, and relaxed it. r²SCAN in our DFT code at 500 eV (PAW, Γ point, dipole correction) then relaxed it for up to 12 steps, towards 0.12 eV/Å. Atoms tagged 0 stayed where the potentials put them, and those tagged 2 moved as one body. The undoped stacks' and crystalline oxides' values were calculated beforehand in our DFT code, with the same PAW files. A threshold shift is the vacuum step of a blank, which is the same stack with a layer of HfO₂, less this stack's. The learned potential is poor for open 4f shells, so it melted Y in place of Dy, and only the DFT relaxation tells the two apart. There Dy is trivalent, with its 4f electrons held in the core, so their levels are left out of the gap.", "check_against_measurements": "This method missed its check: for six elements, differences between mean shifts were 0.32 V off, where 0.25 was allowed and predicting no change gives 0.44. That supports a large change's direction, and not its size. The other quantities are unchecked. Measured with Dy alone, in other stacks: about −0.25 V from a 1 nm cap, of which an unknown share reached the interface (Van Elshocht et al., Journal of Vacuum Science and Technology B 27, 209, 2009). No measured shift was compared for Pa.", "limits": "There is no silicon channel, gate metal or fixed charge, and the layer was put at the interface by hand. The potentials have no explicit long-range electrostatics. PET-MAD's energies favour large dipoles more than r²SCAN's do, so it probably exaggerates differences between layers. The slab's free faces can set its gap. The melt's height is fixed by an assumed volume for each oxide, which the added thickness mostly repeats.", "note": "This is one small glass. Its step scatters from glass to glass by 0.6 to 1.2 V, depending on the layer, so only the mean of many is a prediction. A state's shares are as our DFT code divides it among the atoms, and another division would give other shares.", "caution": "Some of these results are doubtful; see the notes after them.", "zero_of_the_shifts": "The blank only adds HfO₂ to HfO₂, which should shift nothing, yet its vacuum step lies 0.26 ± 0.05 V from that of the stack with no layer, for an unknown cause. So the zero of these shifts is unsure by about that much, and those from the blank were mostly more negative than the measured ones. This layer's mean shift is negative from the blank and positive from the stack with no layer, so the calculation doesn't show which way it moves a threshold.", "threshold_shift_of_all_cells_V": {"mean": -0.192, "standard_error": 0.068, "cells": 128, "mean_from_the_stack_with_no_layer": 0.073}, "r2SCAN": {"vacuum_step_hafnia_less_silica_eV": -1.33, "slab_gap_eV": 3.136, "highest_filled_state_shares": {"O": 0.93, "Si": 0.02, "Hf": 0.01, "Pa": 0.03, "Dy": 0.02}, "lowest_empty_state_shares": {"O": 0.12, "Si": 0.0, "Hf": 0.01, "Pa": 0.86, "Dy": 0.0}, "threshold_shift_V": 0.563, "largest_force_left_eV_per_angstrom": 0.113, "dopants": {"Dy": {"effective_coordination_number": 5.44, "oxygen_bond_angstrom": 2.284, "share_of_its_oxygens_on_Si": 0.35, "share_of_its_oxygens_on_Hf": 0.55}, "Pa": {"effective_coordination_number": 5.69, "oxygen_bond_angstrom": 2.199, "share_of_its_oxygens_on_Si": 0.25, "share_of_its_oxygens_on_Hf": 0.67}}, "Si_O_Si_bridges": 43, "oxygens_on_one_Si": 10, "O_O_bonds": 0}, "structure_from_the_learned_potentials": {"cell_angstrom": [10.5, 10.5, 30.0], "elements": "O Si Si O O Si Si O O Si O O O O O O Si Si O O O O O Si O O O O O Si O O Si Si Si O O O O O Si O Si O O Si O Si O O O O O O Si Si Si O Si O Si O O O O O Si Si Si O O O O O Hf O O O O O Hf O Hf O Hf O O O O Hf O O O O O Hf O Hf Hf O Hf O O Hf Hf O O O O Hf O O Hf O O Hf Hf O Hf Hf O Hf Hf O O O Hf O O O O Hf O Hf O O Hf Hf O O O O O O O O Pa O O Dy O Pa O O Pa Dy Pa O O Dy O O Dy O O O O O", "tags": "100010010110110111110011000011111010011100101100100110011100101100100111222212212121221211222221122221211212112212211212111111212112211222111111111111111111111111111111", "positions_angstrom": [[1.583, 5.87, 10.523], [0.858, 0.258, 6.829], [0.683, 7.931, 6.481], [0.767, 7.976, 8.111], [4.942, 2.166, 12.078], [5.648, 7.048, 6.735], [1.409, 3.101, 6.894], [5.021, 5.675, 13.033], [6.904, 7.275, 5.683], [0.668, 4.86, 11.448], [8.66, 10.462, 11.867], [8.52, 2.298, 8.356], [0.542, 6.727, 14.958], [3.133, 1.676, 10.181], [2.857, 6.079, 8.201], [2.517, 9.765, 12.95], [1.72, 8.665, 12.104], [4.641, 1.378, 10.704], [8.518, 7.804, 11.373], [1.89, 8.788, 10.464], [10.346, 3.455, 6.636], [1.143, 9.414, 5.947], [1.007, 4.926, 13.039], [9.424, 9.155, 11.374], [4.306, 6.373, 6.08], [8.108, 4.556, 7.135], [7.948, 8.412, 7.768], [8.141, 2.042, 5.883], [4.486, 10.264, 10.775], [7.362, 2.44, 9.551], [5.442, 3.154, 14.655], [0.136, 8.833, 12.377], [5.372, 6.463, 11.692], [8.178, 8.204, 6.147], [5.788, 9.461, 11.27], [1.36, 10.481, 8.352], [1.685, 6.778, 5.953], [1.063, 3.372, 10.935], [6.616, 9.323, 9.831], [2.166, 7.246, 12.786], [8.206, 0.493, 6.437], [6.148, 6.028, 7.884], [8.593, 1.506, 12.345], [6.993, 0.261, 7.532], [4.766, 4.786, 16.546], [3.005, 9.768, 14.527], [1.627, 2.932, 8.481], [8.802, 3.104, 6.96], [9.954, 9.446, 9.875], [5.395, 8.51, 7.465], [6.852, 3.969, 9.386], [8.08, 2.384, 11.016], [4.306, 6.417, 10.459], [9.749, 0.4, 6.951], [2.838, 5.842, 6.607], [2.285, 2.99, 9.924], [8.396, 6.283, 10.877], [6.893, 5.78, 11.37], [6.639, 9.308, 8.2], [1.596, 1.596, 6.261], [1.607, 6.18, 13.901], [2.412, 4.269, 6.321], [5.584, 8.012, 11.901], [5.935, 1.645, 9.668], [9.667, 7.594, 5.958], [8.064, 9.692, 5.442], [3.036, 5.704, 9.766], [0.899, 9.18, 9.202], [7.376, 5.182, 8.452], [8.395, 6.12, 9.272], [6.183, 10.251, 12.623], [3.417, 4.147, 9.929], [4.647, 6.607, 22.747], [4.317, 8.356, 24.558], [3.168, 10.107, 24.132], [7.126, 4.857, 24.511], [8.802, 6.486, 19.111], [9.57, 8.36, 24.555], [7.168, 10.11, 22.552], [0.749, 4.889, 20.783], [0.504, 1.357, 23.025], [7.849, 4.426, 14.177], [5.761, 4.856, 23.033], [8.507, 8.339, 20.811], [3.171, 3.106, 24.129], [1.873, 4.862, 24.508], [2.862, 5.704, 14.831], [7.174, 6.601, 22.55], [6.409, 2.473, 18.622], [7.272, 9.953, 20.418], [4.644, 3.107, 22.739], [4.643, 10.109, 22.747], [9.896, 6.61, 22.742], [1.872, 1.357, 24.498], [9.569, 4.862, 24.558], [2.13, 10.134, 20.396], [0.567, 10.15, 19.106], [8.424, 6.607, 24.135], [5.759, 1.359, 23.036], [9.567, 1.353, 24.553], [8.423, 3.108, 24.14], [7.759, 2.485, 15.946], [1.919, 3.111, 22.545], [2.288, 3.211, 20.337], [1.428, 7.433, 16.652], [7.174, 3.107, 22.554], [3.475, 2.861, 18.388], [9.895, 3.111, 22.75], [8.974, 3.472, 19.537], [10.111, 1.526, 19.274], [9.889, 10.107, 22.737], [7.128, 8.356, 24.504], [6.826, 4.331, 15.864], [1.919, 10.104, 22.544], [1.923, 6.606, 22.545], [7.215, 2.968, 20.384], [7.155, 6.76, 20.347], [4.313, 1.361, 24.557], [4.556, 8.465, 18.764], [3.171, 6.606, 24.133], [6.475, 4.857, 20.759], [4.645, 1.342, 19.029], [2.166, 6.501, 20.517], [8.448, 1.143, 20.358], [0.939, 3.042, 18.777], [3.31, 1.433, 20.588], [0.51, 4.861, 23.03], [0.839, 1.41, 20.928], [1.876, 8.359, 24.502], [6.71, 6.403, 15.764], [0.806, 8.402, 20.971], [8.422, 10.106, 24.134], [7.125, 1.361, 24.512], [9.995, 8.372, 19.341], [5.91, 8.355, 20.9], [4.316, 4.853, 24.552], [0.508, 8.36, 23.027], [5.757, 8.358, 23.033], [1.055, 6.97, 18.903], [5.927, 1.342, 20.881], [6.269, 7.305, 18.574], [8.355, 9.488, 18.613], [4.48, 9.046, 14.634], [8.916, 4.687, 16.81], [3.576, 7.567, 17.262], [1.507, 5.317, 17.162], [2.977, 3.819, 16.363], [7.421, 9.658, 15.909], [3.317, 4.922, 20.315], [4.689, 6.912, 15.23], [1.985, 9.033, 15.529], [5.529, 0.908, 14.324], [10.089, 7.966, 17.231], [5.914, 10.122, 18.851], [7.465, 0.791, 17.214], [7.902, 7.785, 16.939], [10.214, 4.891, 18.436], [5.404, 1.005, 16.59], [1.324, 3.077, 15.63], [9.637, 3.194, 14.884], [9.517, 1.292, 17.417], [7.386, 1.8, 13.398], [6.358, 3.792, 12.717], [3.404, 0.851, 14.713], [3.286, 8.206, 20.292], [9.597, 5.309, 11.379], [9.88, 2.102, 13.056], [3.394, 10.211, 18.73]]}, "structure_after_r2SCAN": {"cell_angstrom": [10.5, 10.5, 30.0], "elements": "O Si Si O O Si Si O O Si O O O O O O Si Si O O O O O Si O O O O O Si O O Si Si Si O O O O O Si O Si O O Si O Si O O O O O O Si Si Si O Si O Si O O O O O Si Si Si O O O O O Hf O O O O O Hf O Hf O Hf O O O O Hf O O O O O Hf O Hf Hf O Hf O O Hf Hf O O O O Hf O O Hf O O Hf Hf O Hf Hf O Hf Hf O O O Hf O O O O Hf O Hf O O Hf Hf O O O O O O O O Pa O O Dy O Pa O O Pa Dy Pa O O Dy O O Dy O O O O O", "tags": "100010010110110111110011000011111010011100101100100110011100101100100111222212212121221211222221122221211212112212211212111111212112211222111111111111111111111111111111", "positions_angstrom": [[1.618, 5.938, 10.478], [0.858, 0.258, 6.829], [0.683, 7.931, 6.481], [0.767, 7.976, 8.111], [5.007, 2.155, 12.104], [5.648, 7.048, 6.735], [1.409, 3.101, 6.894], [5.086, 5.674, 12.942], [6.904, 7.275, 5.683], [0.721, 4.928, 11.405], [8.863, 10.519, 11.926], [8.52, 2.298, 8.356], [0.747, 6.96, 14.748], [3.172, 1.709, 10.208], [2.857, 6.079, 8.201], [2.504, 9.97, 12.848], [1.822, 8.774, 12.028], [4.674, 1.38, 10.733], [8.536, 7.845, 11.379], [1.961, 8.861, 10.401], [10.346, 3.455, 6.636], [1.143, 9.414, 5.947], [1.18, 5.063, 12.959], [9.494, 9.159, 11.398], [4.306, 6.373, 6.08], [8.108, 4.556, 7.135], [7.948, 8.412, 7.768], [8.141, 2.042, 5.883], [4.509, 10.267, 10.804], [7.391, 2.449, 9.558], [5.546, 3.317, 14.559], [0.235, 8.75, 12.332], [5.413, 6.494, 11.616], [8.178, 8.204, 6.147], [5.831, 9.474, 11.271], [1.36, 10.481, 8.352], [1.685, 6.778, 5.953], [1.091, 3.423, 10.924], [6.614, 9.288, 9.822], [2.433, 7.391, 12.637], [8.206, 0.493, 6.437], [6.148, 6.028, 7.884], [8.718, 1.574, 12.33], [6.993, 0.261, 7.532], [5.099, 5.147, 16.26], [3.092, 10.046, 14.381], [1.627, 2.932, 8.481], [8.802, 3.104, 6.96], [9.964, 9.435, 9.879], [5.395, 8.51, 7.465], [6.852, 3.969, 9.386], [8.182, 2.413, 10.983], [4.365, 6.461, 10.379], [9.749, 0.4, 6.951], [2.838, 5.842, 6.607], [2.308, 3.01, 9.917], [8.446, 6.33, 10.846], [6.93, 5.842, 11.292], [6.639, 9.308, 8.2], [1.596, 1.596, 6.261], [1.807, 6.352, 13.735], [2.412, 4.269, 6.321], [5.569, 8.034, 11.947], [5.977, 1.64, 9.704], [9.667, 7.594, 5.958], [8.064, 9.692, 5.442], [3.07, 5.732, 9.75], [0.899, 9.18, 9.202], [7.376, 5.182, 8.452], [8.426, 6.12, 9.245], [6.365, 10.285, 12.528], [3.437, 4.173, 9.929], [5.057, 6.93, 22.359], [4.727, 8.68, 24.17], [3.579, 10.43, 23.744], [7.536, 5.18, 24.123], [9.216, 6.756, 18.868], [9.98, 8.683, 24.167], [7.579, 10.434, 22.164], [1.147, 5.219, 20.392], [0.915, 1.68, 22.637], [8.032, 4.536, 13.947], [6.172, 5.179, 22.645], [8.89, 8.691, 20.423], [3.582, 3.43, 23.741], [2.284, 5.186, 24.12], [3.07, 6.0, 14.712], [7.585, 6.924, 22.162], [6.766, 2.854, 18.246], [7.647, 10.262, 20.068], [5.055, 3.43, 22.351], [5.053, 10.433, 22.359], [10.306, 6.934, 22.354], [2.282, 1.68, 24.11], [9.979, 5.186, 24.17], [2.509, 10.441, 20.012], [0.956, 10.446, 18.679], [8.835, 6.93, 23.747], [6.17, 1.682, 22.648], [9.977, 1.676, 24.165], [8.833, 3.431, 23.752], [7.9, 2.653, 15.69], [2.329, 3.434, 22.157], [2.692, 3.518, 19.961], [1.771, 7.604, 16.395], [7.585, 3.431, 22.166], [3.835, 3.182, 18.041], [10.305, 3.434, 22.362], [9.395, 3.78, 19.235], [10.556, 1.809, 18.814], [10.299, 10.43, 22.349], [7.538, 8.68, 24.116], [7.136, 4.626, 15.662], [2.329, 10.427, 22.156], [2.334, 6.93, 22.157], [7.603, 3.295, 19.998], [7.537, 7.066, 19.971], [4.724, 1.685, 24.169], [4.945, 8.78, 18.41], [3.581, 6.929, 23.745], [6.855, 5.178, 20.377], [5.01, 1.659, 18.612], [2.577, 6.81, 20.147], [8.777, 1.432, 19.7], [1.319, 3.346, 18.452], [3.684, 1.734, 20.208], [0.92, 5.184, 22.642], [1.196, 1.698, 20.533], [2.286, 8.682, 24.114], [7.028, 6.696, 15.394], [1.196, 8.727, 20.577], [8.833, 10.43, 23.746], [7.536, 1.684, 24.124], [10.359, 8.678, 18.958], [6.293, 8.664, 20.514], [4.726, 5.176, 24.164], [0.919, 8.684, 22.639], [6.168, 8.682, 22.645], [1.442, 7.28, 18.543], [6.348, 1.665, 20.511], [6.697, 7.641, 18.185], [8.744, 9.797, 18.156], [4.583, 9.332, 14.44], [9.126, 4.89, 16.556], [3.949, 7.841, 16.95], [1.817, 5.478, 16.921], [3.435, 3.998, 15.954], [7.534, 10.039, 15.594], [3.718, 5.232, 19.977], [4.976, 7.162, 14.912], [2.128, 9.333, 15.43], [5.691, 0.995, 14.256], [10.385, 8.132, 16.917], [6.317, 10.436, 18.524], [7.827, 1.094, 16.983], [8.222, 8.114, 16.513], [10.582, 5.196, 18.152], [5.607, 1.276, 16.468], [1.722, 3.321, 15.327], [9.972, 3.273, 14.903], [9.943, 1.804, 16.906], [7.461, 1.869, 13.31], [6.461, 3.834, 12.61], [3.55, 1.1, 14.57], [3.691, 8.501, 19.93], [9.654, 5.37, 11.358], [9.982, 2.187, 13.062], [3.778, 10.498, 18.372]]}, "notes_on_the_results": {"known_limit": "Where our DFT code holds a lanthanide's 4f shell in the core, it uses pslibrary's PAW files with an added f projector. That projector was set by agreement with VASP, so a repeat in VASP isn't wholly independent. "}, "run_times": ["melt and quench of 2 cells with the learned potential PET-MAD, 64 runs (168 atoms): 2,068 to 5,717 s each on 4 vCPUs (AMD EPYC, Intel Xeon).", "r²SCAN relaxation in our DFT code, 128 runs (168 atoms): 324 to 1,745 s each on 16 vCPUs (AMD EPYC, Intel Xeon).", "HSE06 single point in our DFT code, 4 runs (168 atoms): 558 to 1,203 s each on 16 vCPUs (AMD EPYC, Intel Xeon)."]}